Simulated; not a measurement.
{"formula": "ZrN", "space_group": "Fm-3m", "property": "dilute substitutional solute", "of": {"solute": "Hf", "on_the_site_of": "Zr"}, "method": {"name": "r²SCAN supercell, relaxed in a fixed cell and corrected for its strain", "program": "dft", "known_error": "In pure non-magnetic metals, plain r²SCAN missed 22 measured heats of solution by 0.13 eV on average and up to 0.5, 32 changes of volume by 0.6 Å³ and up to 3.8, with transition metals' the worst, and 18 bindings with a vacancy by 0.07 eV and up to 0.2, and all three heats at saturation were 0.3 to 0.7 eV too high; no compound was checked."}, "notes": ["One atom of Hf took the place of one of Zr in a supercell of 54 atoms that repeats every 9.7 Å, and the atoms were relaxed in the fixed cell.", "No site between the atoms was calculated. Each relaxation kept its starting symmetry, so a lower form with less would have been missed. Zero-point motion and the entropy of vibrations are left out.", "In a compound the vacancy that binds most strongly may be a rare one, and the commonest may bind much less, or be repelled.", "The remaining notes are on the crystal's structure and ground state.", "A real form can lie above another if it is made at high pressure or temperature. DFT can also misrank two forms, as r²SCAN puts rutile above anatase, and hcp Co above bcc."], "values": {"replaces": "Zr", "heat_of_solution_from_its_element_eV": -2.66, "chemical_potential_of_the_replaced_atom_for_that_heat_from_its_element_eV": -2.72, "heat_of_solution_at_saturation_eV": 0.19, "change_of_volume_Å3_per_solute_atom": -0.9, "strongest_binding_with_a_neighbouring_vacancy_eV": 0.04, "that_vacancy_is_of": "Zr"}, "structure": {"cell": {"a": 4.586}, "sites": [["Zr", "4a", 0, 0, 0], ["N", "4b", 0.5, 0.5, 0.5]], "relaxed_in": "r²SCAN", "starting_structure": "a measured one from the Crystallography Open Database"}, "ground_state": {"method": "r²SCAN", "program": "dft", "energy_above_hull_meV_per_atom": 16, "magnetic_order": "none"}, "notes_on_the_results": {"notes": ["Its heat of solution on Zr is −2.66 eV, counted from hcp Hf (space group P6_3/mmc), so dissolving it gives off heat. That is for the growth of the host that favours the solute most, with a chemical potential, counted from the element at 0 K, of −2.72 eV for Zr, in equilibrium with solid Zr₇N₈ from OQMD. At saturation the heat on Zr is 0.19 eV, with chemical potentials, counted from the elements at 0 K, of −0.57 eV for Hf and −0.44 eV for Zr, in equilibrium with solid HfZrN₂ from Alexandria. The higher that is, the less dissolves there. The other elements' sites weren't calculated, and may be cheaper.", "Relaxing moves the nearest atoms: 6 N by 0.04 Å inwards on average. By the cell's stress and the host's bulk modulus, each atom of Hf would shrink the crystal by 0.9 Å³, or 7% of a mean atom's volume. No moment was put on the solute.", "Its binding energy with a vacancy of Zr at 3.24 Å is 0.04 eV, so they attract. There the Hf moves 0.08 Å towards the empty site. With other neighbours it is −0.05 eV for N at 2.29 Å. Each is counted from the solute and the vacancy in cells of their own, with every cell corrected for its strain.", "The remaining notes are on the crystal's structure and ground state.", "The crystal lies 16 meV per atom above another structure of this formula, one from our own calculations in space group P6_3/mmc."]}, "run_times": {"this_property": ["Choice of a supercell: 4 s on 16 vCPUs (AMD EPYC).", "r²SCAN single point, 3 runs (2 atoms, 18×18×18 k-mesh): 5 s each on 4 vCPUs (AMD EPYC), summing to 15 s.", "r²SCAN single point, 10 runs: from 12 s (53 atoms, 3×3×3 k-mesh, spin-polarised) to 1.8 min (53 atoms, 6×6×6 k-mesh) on 16 vCPUs, summing to 5.9 min.", "r²SCAN relaxation in a fixed cell, 10 runs (3×3×3 k-mesh): from 7 s (54 atoms, 3 steps) to 35 s (53 atoms, 7 steps) on 16 vCPUs, summing to 2.7 min.", "Together these used 2.3 vCPU-hours.", "Its runs, timed or not, include those on the perfect crystal, but not any shared ones behind its elements' energies and its competing phases."]}}